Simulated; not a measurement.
{"formula": "Pu2H2Br3Cl", "space_group": "P3m1", "property": "magnetic ground state among collinear orders", "method": {"name": "r²SCAN+rVV10", "program": "dft", "known_error": "On compounds of Ce, Yb and the actinides in our tests, it told rightly whether a magnet has a net moment or is an antiferromagnet in 29 of 41, and gave moments to 30 of 43 that have no magnetic order."}, "notes": ["The moments are spins alone, and a site's is that within a sphere whose radius is about 0.4 of its atom's shortest bond.", "A label such as Pu1 counts that element's sites, in the structure's order.", "The values with spin–orbit coupling rest on a further run, with no atom moved and the spins started along c. All the others leave it out. A small change in an actinide's spin doesn't show that the coupling matters little.", "A partly filled 5f shell has several states in r²SCAN, and a calculation can end in one that is up to 0.1 eV per atom above the lowest, with another gap and another ranking of the magnetic orders.", "The moments on plutonium are the spins alone, without the orbital moment, which opposes the spin and is usually as large or larger. The real moments on plutonium, and their order, may be quite different, or they may vanish. With five 5f electrons plutonium's real moment is about 1 μB at most, and with six it is zero, so a larger spin here doesn't mean a larger real moment.", "r²SCAN puts the filled 5f levels of plutonium too high and the empty ones too low, so the real gap may be much wider than r²SCAN's, as it was by 1.5 to 2 eV in our tests of three dioxides.", "The nearest spins form triangles, whose three spins can't all be opposed. So a non-collinear order, which this search leaves out, may be lower."], "caution": "Some of these results are doubtful; see the notes after them.", "values": {"magnetic_order": "antiferromagnetic", "kind_of_order_is_decided_in_this_method": false, "net_moment_μB_per_formula_unit": 0.0, "site_moments_μB": {"Pu1": [4.29, -4.29], "Pu2": [4.32, -4.32]}, "with_spin_orbit": {"sizes_of_spin_moments_μB": {"Pu": 4.13}}, "without_it_on_the_same_k_points": {"sizes_of_spin_moments_μB": {"Pu": 4.3}}, "list_of_orders_from_another_structure_or_filling": [{"order": "spins opposed in 2/3 of the Pu1–Pu1 pairs at 3.91 Å, none of the Pu2–Pu2 pairs at 3.91 Å, half of the Pu1–Pu2 pairs at 6.69 Å and half at 7.00 Å", "energy_meV_per_magnetic_atom": -71}, {"order": "spins opposed in none of the Pu1–Pu1 pairs at 3.91 Å, 2/3 of the Pu2–Pu2 pairs at 3.91 Å, half of the Pu1–Pu2 pairs at 6.69 Å and half at 7.00 Å", "energy_meV_per_magnetic_atom": -68}, {"order": "spins opposed in 2/3 of the Pu1–Pu1 pairs at 3.91 Å, 2/3 of the Pu2–Pu2 pairs at 3.91 Å, all of the Pu1–Pu2 pairs at 6.69 Å and all at 7.00 Å", "energy_meV_per_magnetic_atom": -50}, {"order": "the ground state's order (spins opposed in 2/3 of the Pu1–Pu1 pairs at 3.91 Å, 2/3 of the Pu2–Pu2 pairs at 3.91 Å, none of the Pu1–Pu2 pairs at 6.69 Å and none at 7.00 Å)", "energy_meV_per_magnetic_atom": -50}, {"order": "parallel spins", "energy_meV_per_magnetic_atom": 0}]}, "structure": {"cell": {"a": 3.919, "c": 13.688}, "sites": [["Pu", "1a", 0, 0, 0], ["Pu", "1a", 0, 0, 0.4877], ["H", "1b", "1/3", "2/3", 0.4898], ["H", "1c", "2/3", "1/3", 1.0016], ["Br", "1b", "1/3", "2/3", 0.1422], ["Br", "1b", "1/3", "2/3", 0.858], ["Br", "1c", "2/3", "1/3", 0.6308], ["Cl", "1c", "2/3", "1/3", 0.3608]], "relaxed_in": "r²SCAN+rVV10", "starting_structure": "a calculated one from the Open Quantum Materials Database"}, "ground_state": {"method": "r²SCAN+rVV10", "program": "dft", "energy_above_hull_meV_per_atom": 0}, "notes_on_the_results": {"notes": ["By their coarse meshes of k-points, the list's energies can be several meV off.", "The magnetic order is undecided, since the lowest states are too close to rank with confidence. One of them has a net moment of 10.0 μB per formula unit, and the values are for another. Spins are opposed in 2/3 of the Pu1–Pu1 pairs at 3.92 Å and in 2/3 of the Pu2–Pu2 pairs at 3.92 Å. The spins form alternating (100) layers, 3.4 Å apart.", "This is the lowest state found from 14 collinear starts. The list's distances and energies, per Pu, are from rougher runs with fewer k-points, on the structure to which parallel spins first relaxed. With the two compared states relaxed and with the full k-points, this state lies 0.8 meV per Pu below parallel spins. The order that is lowest in the list ends 3.8 meV per Pu above this one. The gap depends on the order: in r²SCAN+rVV10 and on the same k-points, another state, with a net moment of 10.0 μB per formula unit, has a gap that is 0.15 eV narrower. The list leaves out further states, from −48 up. In the list, the state at 0 is a metal.", "Parallel spins gain 69 meV per Pu on leaving the crystal's symmetry, under which the electrons share a degenerate level's orbitals equally. That comes from filling some of those orbitals rather than others, together with the distortion, and mostly from the filling if the atoms hardly move. The comparison of the orders allows for it.", "Spin–orbit coupling, which the search of orders leaves out, splits an f shell's levels by itself, so the real crystal may gain nothing by distorting.", "In its magnetic order, a distortion shifts atoms by up to 0.01 Å, which is averaged out in the structure that is given. Before that averaging, Pu1 has 3 H (1 at 2.24 and 2 at 2.27 Å).", "The list is from before parallel spins gained 69 meV per Pu, so its differences hold much of that gain, and aren't couplings of the spins."]}}